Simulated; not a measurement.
{"title": "The resistivity that dilute Zr adds to W", "method": "Plane-wave PAW DFT in our DFT code, at 570 eV with a Fermi–Dirac smearing of 0.1 eV. In a small cell of 64 sites, r²SCAN relaxed each defect from one or more shaken starts with no symmetry, and the lowest end was searched for lower electronic and magnetic states in each functional but LAK, which is run without spin, and only where r²SCAN finds no moment. A moment that gains under 0.01 eV is dropped. That form, and up to two within 0.2 eV of it, were then relaxed with their symmetry held in a large cell of 216 sites at the crystal's own lattice, which chose between them. The resistivity is that of a lone defect in the infinite metal, to all orders in the large cell's self-consistent potential (on 4×4×4 k-points), and is averaged over its equivalent sites and orientations. One at.% is one defect for each 100 of the crystal's atoms. PBEsol, RPBE and LAK take the same structure, scaled to their own volume of the crystal. It's the cold, dilute limit, with no phonons, clusters or Kondo effect, and with no spin–orbit coupling unless that is named.", "our tests": "In our r²SCAN tests on about ten symmetric defects in six good metals, a denser mesh or a smearing of 0.04 eV changed the resistivity by at most 2%, and a cell of half the size by at most 4% (or 5% for one very weak scatterer). On 28 impurities' places, about twice as many fresh starts of the same kinds found nothing lower by more than about 0.01 eV, but other kinds of start often did. The functionals' spread is no bound on the error. Where H, B, C, N, O, F, P, S, Cl or Ar stands for a host atom, it was also searched from farther off that site. That found a lower form or pair at about one site in five, as their records say. Other guests had that search only in a few roomy hosts. About 600 of the searched sites also had a wider search in VASP, which led to a still lower form or pair at about 4% of them, so some of the rest probably have one too.", "lab check": "This method passed its lab check on elemental metals. The main method differed from the measured residual resistivities of 67 solutes and vacancies, in 12 elemental metals, by 30% on average, where our limit for passing is 35%. The 6 vacancies were off by a factor of 1.6 on average (5 too high), and the 12 solutes in cobalt by a factor of 1.6 on average (11 too low). The worst was a magnetic solute, too low by a factor of 4.9 in r²SCAN, but within a quarter in three other functionals. The main method differed from 6 less certain values, among them Ru's only two, by a factor of 2.3 on average. We found no measurement for Rh, Ir or a compound.", "host": {"formula": "W", "structure": "bcc", "space group": "Im-3m (229)", "a, b and c in r²SCAN, Å": [3.169, 3.169, 3.169]}, "defects": [{"defect": "Zr on the W site", "the added resistivity in the dilute limit, in µΩ·cm per at.%, as a mean over directions": {"r²SCAN": 1.85, "PBEsol": 1.6, "RPBE": 1.72, "LAK": 2.31}, "the methods' range, as % of their mean": 38, "that resistivity from the small cell, in r²SCAN": {"relaxed": 1.77, "with the host's atoms left on their sites": 1.44, "relaxed, with spin–orbit coupling": 2.47}, "the relaxed defect, in r²SCAN": {"nearest atoms' distances from it, Å (and those of their sites in the perfect crystal)": ["8 W at 2.79 (2.74)", "6 W at 3.18 (3.17)"], "largest move of a host atom, Å": 0.05, "swelling of the crystal at a fixed number of sites, Å³, from the stress": 4.4, "Bader charge, e": 1.3}, "search": {"starts": 1}, "doubts": ["Some of these results are doubtful; see the notes after them."], "notes_on_the_results": {"doubts": ["Spin–orbit coupling, which these values lack, raises the small cell's by 40%."]}}], "series": ["The resistivity of Zr in place of an atom in conductors for wiring", "The resistivity of foreign atoms on the W site of W"], "structures, in r²SCAN": {"crystal": {"primitive vectors, Å": [[-1.5845, 1.5845, 1.5845], [1.5845, -1.5845, 1.5845], [1.5845, 1.5845, -1.5845]], "atoms, Å": ["W 0 0 0"], "supercell, in primitive vectors": [[6, 0, 0], [0, 6, 0], [0, 0, 6]]}, "Zr on the W site": {"place in the crystal, Å": [0.0, 0.0, 0.0], "nearest atoms, from there": ["Zr 0 0 0", "W 1.611 1.611 -1.611", "W -1.611 -1.611 1.611", "W 1.611 -1.611 1.611", "W -1.611 1.611 -1.611", "W -1.611 1.611 1.611", "W 1.611 1.611 1.611", "W 1.611 -1.611 -1.611", "W -1.611 -1.611 -1.611", "W 3.184 0 0", "W -3.184 0 0", "W 0 3.184 0", "W 0 0 3.184", "W 0 -3.184 0", "W 0 0 -3.184", "W 0 -3.176 3.176", "W 0 3.176 -3.176", "W -3.176 0 3.176", "W 3.176 3.176 0", "W 3.176 0 3.176", "W -3.176 3.176 0", "W 0 3.176 3.176", "W 0 -3.176 -3.176", "W 3.176 0 -3.176", "W 3.176 -3.176 0", "W -3.176 0 -3.176", "W -3.176 -3.176 0"]}}, "run_times": ["r²SCAN relaxation of the perfect crystal in our DFT code (1 atoms): 5 s on 8 vCPUs (AMD EPYC).", "r²SCAN relaxations from several starts, without symmetry, in our DFT code (64 atoms): 907 s on 16 vCPUs (Intel Xeon 6975P-C).", "r²SCAN search for lower electronic states in our DFT code (64 atoms): 1,170 s on 16 vCPUs (AMD EPYC 9755).", "PBEsol stresses of the perfect crystal, for its volume, in our DFT code (1 atoms): 7 s on 8 vCPUs (AMD EPYC).", "PBEsol search for lower electronic states in our DFT code (64 atoms): 108 s on 16 vCPUs (AMD EPYC).", "RPBE stresses of the perfect crystal, for its volume, in our DFT code (1 atoms): 7 s on 8 vCPUs (AMD EPYC).", "RPBE search for lower electronic states in our DFT code (64 atoms): 290 s on 16 vCPUs (AMD EPYC 9755).", "r²SCAN relaxation in our DFT code (216 atoms): 213 s on 16 vCPUs (Intel Xeon).", "r²SCAN residual resistivity in our DFT code, 3 runs (64 to 216 atoms): 79 to 904 s each on 16 vCPUs (AMD EPYC 9755, Intel Xeon).", "PBEsol residual resistivity in our DFT code (216 atoms): 742 s on 16 vCPUs (AMD EPYC 9755).", "RPBE residual resistivity in our DFT code (216 atoms): 702 s on 16 vCPUs (AMD EPYC 9755).", "LAK stresses of the perfect crystal, for its volume, in our DFT code (1 atoms): 7 s on 8 vCPUs (AMD EPYC).", "LAK residual resistivity in our DFT code (216 atoms): 892 s on 16 vCPUs (AMD EPYC 9755).", "r²SCAN+SOC residual resistivity in our DFT code (64 atoms): 389 s on 16 vCPUs (Intel Xeon).", "r²SCAN single point on the perfect supercell in our DFT code, 2 runs (64 to 216 atoms): 17 to 57 s each on 16 vCPUs (AMD EPYC).", "PBEsol single point on the perfect supercell in our DFT code (216 atoms): 54 s on 16 vCPUs (AMD EPYC).", "RPBE single point on the perfect supercell in our DFT code (216 atoms): 72 s on 16 vCPUs (AMD EPYC).", "r²SCAN stresses of the perfect crystal, for its volume, in our DFT code (1 atoms): 6 s on 8 vCPUs (AMD EPYC)."]}